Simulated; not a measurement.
{"formula": "OsSi", "space_group": "P2_13", "property": "the gap, split-off energies, and Rashba and valley splittings of an insulator", "method": {"name": "a study of the band edges with spin–orbit coupling, starting from the crystal as relaxed in r²SCAN", "program": "dft", "settings": {"functional": "r2SCAN"}, "run_in": "r²SCAN with spin–orbit coupling", "as_run": ["The DFT code calculated the crystal again in r²SCAN with spin–orbit coupling, self-consistently and with no atom moved."], "in_general": "The DFT code finds the band edges self-consistently with spin–orbit coupling, on the ground state's structure. A Rashba or other linear coefficient is half the slope at which the spins' branches part, from where time reversal joins them. In r²SCAN, split-off energies lie typically 5% under the measurements in Carrier and Wei (arXiv:cond-mat/0403409). One giant Rashba splitting matches Sakano's photoemission (arXiv:1205.3005). The gaps are too narrow. The DFT code gives the levels and spins. Our own scripts take their differences and slopes, and take the crystal field out of a split-off energy by Hopfield's model."}, "notes": ["The DFT code calculated the crystal again in r²SCAN with spin–orbit coupling, self-consistently and with no atom moved."], "values": {"band_gap_with_spin–orbit_coupling_in_r²SCAN_in_eV": 0.29, "split-off_energy_of_the_valence_edge_in_r²SCAN_in_eV": null, "spin_splitting_at_the_valence_edge_in_r²SCAN_in_meV": 370, "linear_coefficient_of_the_valence_edge's_spin_splitting_in_r²SCAN_in_eV_Å": null, "share_of_Rashba's_pattern_in_the_valence_edge's_spins_in_r²SCAN_in_%": null, "share_of_the_valence_edge's_spins_on_one_axis_in_r²SCAN_in_%": null, "overall_share_of_the_valence_edge's_spins_on_one_axis_in_r²SCAN_in_%": null, "split-off_energy_of_the_conduction_edge_in_r²SCAN_in_eV": null, "spin_splitting_at_the_conduction_edge_in_r²SCAN_in_meV": 213, "linear_coefficient_of_the_conduction_edge's_spin_splitting_in_r²SCAN_in_eV_Å": 1.09, "share_of_Rashba's_pattern_in_the_conduction_edge's_spins_in_r²SCAN_in_%": 0, "share_of_the_conduction_edge's_spins_on_one_axis_in_r²SCAN_in_%": 100, "overall_share_of_the_conduction_edge's_spins_on_one_axis_in_r²SCAN_in_%": 33, "valley_splitting_of_the_valence_edge_in_r²SCAN_in_meV": 370}, "structure": {"cell": {"a": 4.758}, "sites": [["Os", "4a", 0.1264, 0.1264, 0.1264], ["Si", "4a", 0.4145, 0.4145, 0.4145]], "relaxed_in": "r²SCAN", "starting_structure": "a measured one from the Crystallography Open Database"}, "notes_on_the_results": {"notes": ["Band gap with the coupling: 0.29 eV, indirect, from a point near k = (0.28, 0, 0) to a point near k = (0.41, 0, 0), against 0.61 eV without it. Here k is in the reciprocal axes of the conventional cell.", "Without the coupling, neither edge is a threefold level that lies clear of the other bands, so no split-off energy is given.", "Spins at the valence edge: the band's two branches lie 370 meV apart. The edge is a valley away from the k-points at which time reversal makes them meet, so it has no linear coefficient. Of such points the band comes nearest to the edge at X, 227 meV lower, near which its branches part by 2αk, with α of 0.97 eV Å along [1 0 0] and next to nothing across it.", "Spins at the conduction edge: the band's two branches lie 213 meV apart. The edge lies 0.124 Å⁻¹ from X, where time reversal makes them meet, and 68 meV lower than the band there. Near X they part by 2αk, with a linear coefficient α of 1.09 eV Å along [1 0 0] and next to nothing across it. The spins keep mostly to one axis, along [1 0 0]. Their component along it makes up 100% of their squared length, with each direction of k weighted by its splitting squared. By the same measure, Rashba's pattern makes up 0%. The points that are equivalent to it, or nearly, have other axes, and over them all the share is 33%."]}, "run_times": {"this_calculation": ["r²SCAN+SOC single point with band energies (8 atoms, 128 k-points, with a search for the band edges over many further k-points): 28 s on 16 vCPUs (AMD EPYC)."]}}